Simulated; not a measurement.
{"formula": "Ca6SiN2", "space_group": "C2/m", "property": "orbital make-up of the electronic states", "method": {"name": "r²SCAN+rVV10, with Löwdin's projections of the states", "program": "our DFT code", "known_error": "In our tests on 61 crystals, our DFT code and VASP agreed within 0.05 eV on a centre and 1 point on a share nine times in ten, but another choice of orbitals often changes a share by 10 to 60% of itself, and typically moves a centre by 0.1 eV, or by 0.3 for an early metal's d and 0.7 for a metal's p."}, "notes": ["Our DFT code projects the states on free atoms' orbitals, made orthogonal by Löwdin's method, and our own script averages over energy, so counts and shares are approximate.", "A shell's centre is the mean energy of the middle 80% of its filled states, over all its element's atoms, and its marks are the means around their 10% and 90% points. Its count includes its share of the bonds, so a formally empty shell has one too.", "What a shell has below the lowest energy that is counted, as in the 2s bands of N, O and F, is left out, so its count can be short.", "Energies are from the valence-band top, and states are counted down to −12 eV. A shell may have gaps between its marks, so its centre is a mean and needn't be a level. Weight in a distant band can pull a mark far out, and the centre too.", "The shares of the highest filled and the lowest empty state are means over any states that are degenerate with them. Those within 0.3 eV can differ, since a flatter band nearby can outweigh that state.", "The rest of the states lies in shells that aren't named, such as most elements' outer s, or in no orbital, as between the atoms. Most metals' empty p shells aren't projected on, so their neighbours' counts and shares take in part of that weight.", "The empty d shell of Ca is projected on for the shares, and not for the counts.", "The d shell of Ca is wide enough to take in part of the neighbours' states, so its weight in the filled states can be too high.", "The remaining notes are on the crystal's structure and ground state.", "r²SCAN+rVV10 can choose the wrong magnetic order, or give one to a crystal that really has none."], "structure": {"cell": {"a": 12.378, "b": 4.926, "c": 8.738, "beta": 121.75}, "sites": [["Ca", "4i", 0.025, 0, 0.6862], ["Ca", "4i", 0.2878, 0, 0.4168], ["Ca", "4i", 0.3389, 0, 0.8944], ["Si", "2a", 0, 0, 0], ["N", "4i", 0.1771, 0, 0.5841]], "relaxed_in": "r²SCAN+rVV10", "starting_structure": "a calculated one from the Alexandria database"}, "values": {"filled_shells": {"Si 3p": {"electrons_per_atom": 4.3, "centre_eV": -1.3, "lower_mark_eV": -2.4, "upper_mark_eV": -0.6}, "N 2p": {"electrons_per_atom": 4.9, "centre_eV": -2.18, "lower_mark_eV": -2.9, "upper_mark_eV": -1.4}}, "shares_within_0.3_eV_of_the_valence_band_top_percent": {"Ca 3d": 48, "Si 3p": 13, "N 2p": 8, "the rest": 31}, "shares_within_0.3_eV_of_the_conduction_band_bottom_percent": {"Ca 3d": 56, "Si 3p": 6, "N 2p": 5, "the rest": 34}, "shares_of_the_highest_filled_state_percent": {"Ca 3d": 44, "Si 3p": 22, "N 2p": 7, "the rest": 28}, "shares_of_the_lowest_empty_state_percent": {"Ca 3d": 52, "Si 3p": 5, "N 2p": 5, "the rest": 38}}, "ground_state": {"method": "r²SCAN+rVV10", "program": "our DFT code", "energy_above_hull_meV_per_atom": 81, "magnetic_order": "antiferromagnetic"}, "notes_on_the_results": {"notes": ["The remaining notes are on the crystal's structure and ground state.", "Each spin is spread over several atoms or lies between them. The spin density's absolute value adds up to 1.36 μB per formula unit, and the moments within atomic spheres, without their signs, to 0.13. The state that counts as parallel spins has a net moment of 1.71 μB per formula unit."]}, "run_times": {"this_property": ["Our DFT code, r²SCAN+rVV10 single point with density of states, 2 runs (18 atoms, 72 k-points, 462-point k-mesh for the density of states, spin-polarised): 1.9 to 2.5 min each on 16 vCPUs (Intel Xeon).", "Of these, the runs added for the analysis of the shells (methods run: r²SCAN+rVV10) used 30 vCPU-minutes.", "A calculation may also rest on runs that weren't added for it."]}}